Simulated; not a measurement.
{"formula": "La3RuPt2", "space_group": "P4/mmm", "property": "plasma frequency and Fermi velocity", "method": {"name": "r²SCAN", "program": "The DFT code and BoltzTraP2 26.3.1", "known_error": "In our tests on 28 metals, its plasma frequencies missed the measured ones by 13% in the median and were mostly too high, most of all in the magnets Fe and FeSn, at 1.7 and 2.6 times the measured."}, "notes": ["BoltzTraP2 interpolated the bands from 889 irreducible k-points. The sums over the Fermi surface are at 300 K, without spin–orbit coupling. The plasma frequency is Drude's, unscreened. All electrons are taken to have one mean free path λ, which isn't calculated. Correlations that make electrons heavier are left out."], "values": {"plasma_frequency_eV": 4.08, "rms_fermi_velocity_1e5_m_per_s": 5.86, "resistivity_times_mean_free_path_1e-16_ohm_m2": 18.5, "lowest_plasma_frequency_eV": 3.71, "highest_plasma_frequency_eV": 4.74, "resistivity_times_mean_free_path_along_best_axis_1e-16_ohm_m2": 15.3, "resistivity_times_mean_free_path_along_worst_axis_1e-16_ohm_m2": 20.7}, "structure": {"cell": {"a": 3.594, "c": 11.019}, "sites": [["La", "1a", 0, 0, 0], ["La", "2g", 0, 0, 0.3394], ["Ru", "1d", 0.5, 0.5, 0.5], ["Pt", "2h", 0.5, 0.5, 0.1657]], "relaxed_in": "r²SCAN", "starting_structure": "a calculated one from the Alexandria database"}, "ground_state": {"method": "r²SCAN", "program": "dft", "energy_above_hull_meV_per_atom": 111, "magnetic_order": "none"}, "notes_on_the_results": {"notes": ["The plasma frequency is 3.71 eV in the ab plane and 4.74 along c, with a root mean square of 4.08. On their own k-mesh, these sums have 0.44 states per eV and atom at the Fermi level.", "The resistivity times λ is 20.7 × 10⁻¹⁶ Ω m² in the ab plane and 15.3 along c, with a harmonic mean of 18.5."]}, "run_times": {"this_property": ["r²SCAN single point with band energies, 2 runs (6 atoms, 324 k-points): 17 s (bands at 60 k-points) and 18 s (bands at 140 k-points) on 4 vCPUs.", "r²SCAN single point with band energies, 5 runs (6 atoms, 324 k-points): from 6 s (bands at 355 k-points) to 11 s (bands at 889 k-points) on 16 vCPUs (AMD EPYC), summing to 45 s.", "BoltzTraP2, band interpolation and Boltzmann transport, 4 runs (6 atoms, 5 bands): from 8 s (60 irreducible k-points) to 12 s (889 irreducible k-points) on 4 vCPUs (AMD EPYC), summing to 38 s.", "Together these used 17 vCPU-minutes."]}}